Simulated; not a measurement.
{"formula": "LiCl", "space_group": "Fm-3m", "property": "the elastic constants, and the bulk, shear and Young's moduli", "method": {"name": "small strains, starting from the crystal as relaxed in rev-vdW-DF2", "program": "VASP 6.6.1", "run_in": "rev-vdW-DF2", "as_run": ["VASP strained the relaxed crystal, in rev-vdW-DF2."], "in_general": "The cell is strained slightly along each independent direction, its atoms are relaxed, and the elastic constants are read from the stresses, in the ground state's own method and magnetic order. The moduli are Hill's means for a dense polycrystal at 0 K. They say how a perfect crystal gives at first, and nothing of when it yields or breaks. Our DFT code, VASP or ABINIT gives the forces and stresses, and our own scripts fit the constants to them. Outside our DFT code they also relax the atoms, and they correct VASP's stress for its cutoff."}, "notes": ["VASP strained the relaxed crystal, in rev-vdW-DF2."], "values": {"bulk_modulus_in_GPa": 34, "shear_modulus_in_GPa": 24, "Young's_modulus_in_GPa": 58}, "structure": {"cell": {"a": 5.1}, "sites": [["Li", "4a", 0, 0, 0], ["Cl", "4b", 0.5, 0.5, 0.5]], "relaxed_in": "rev-vdW-DF2", "starting_structure": "a measured one from the Crystallography Open Database"}, "notes_on_the_results": {"notes": ["Elastic constants in GPa (atoms relaxed under strains of about 1%): C₁₁ = 61.2, C₁₂ = 20.9, C₄₄ = 26.2.", "A polycrystal, by Hill's mean: bulk modulus 34.3 GPa, shear modulus 23.6 GPa, Young's modulus 57.6 GPa, Poisson's ratio 0.22."]}, "run_times": {"this_calculation": ["The learned potential PET-OMat, finite-difference Hessian to precondition DFT's relaxation, 2 runs (2 atoms): 1 s each on 4 vCPUs (AMD EPYC).", "VASP, rev-vdW-DF2 relaxation in a fixed cell for the elastic constants, 2 runs (2 atoms, 8×8×8 k-mesh, 1 step): 12 s each on 16 vCPUs (AMD EPYC).", "Together these used 6.5 vCPU-minutes."]}}